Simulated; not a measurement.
{"formula": "Mg2ZrO4", "space_group": "C2/m", "property": "lattice thermal conductivity", "of": {"temperature_K": 600}, "method": {"name": "the phonons' Boltzmann equation with three-phonon, four-phonon and isotope scattering, and wave-like tunnelling between branches, on forces from r²SCAN", "program": "The DFT code, phono3py 4.13 and FourPhonon 1.3, with our own scripts for the force constants", "known_error": "In our test of r²SCAN near 300 K on 7 crystals with such strongly damped phonons, it was typically a factor of 1.4 from the measured value, and mostly too low."}, "notes": ["The crystal is taken as perfectly ordered, and any mixing of its elements on one kind of site, as in a solid solution, would usually lower the conductivity, and greatly if their masses differ widely.", "The conductivity is a mean over directions, for the perfect lattice as it is at 0 K, whether or not that survives to this temperature.", "The force constants were fitted to the forces in 206 randomly displaced supercells, with Born charges found by perturbation theory with r²SCAN.", "The strongest bonds set the cubic forces' share, which says little of a loosely held atom.", "The carriers' medians are weighted by the heat that each mode carries, and that of the free path needn't be the product of the other two. These medians follow whichever modes still carry the heat, so more scattering can raise them.", "Branches are counted from the lowest at each wavevector.", "The phonons' mesh has 1,650 wavevectors, and a listed mode's share of the heat is that of all its equivalent wavevectors together. The modes nearest Γ also stand for the longer waves that the mesh misses, so their shares, and those of the lowest frequencies, depend on the mesh. The four-phonon rates are sampled at random, so the lifetime and share of a mode that is scattered mostly that way can be far off.", "Tunnelling between branches is in the conductivity, and is left out of the shares of the heat and of the medians.", "The grains' walls are taken to scatter every phonon. The values by axis within one grain have the bulk crystal's tunnelling.", "An element's sites are numbered in the order in which the structure lists them.", "Wavevectors q are in the reciprocal axes of the conventional cell.", "The remaining notes are on the crystal's structure and ground state.", "The gap in r²SCAN is typically 20 to 30% too narrow, by our tests."], "caution": "Some of these results are doubtful; see the notes after them.", "structure": {"cell": {"a": 10.951, "b": 3.334, "c": 5.15, "beta": 106.15}, "sites": [["Mg", "4i", 0.3546, 0, 0.4812], ["Zr", "2a", 0, 0, 0], ["O", "4i", 0.1634, 0, 0.3231], ["O", "4i", 0.4485, 0, 0.2081]], "relaxed_in": "r²SCAN", "starting_structure": "a calculated one from the Alexandria database"}, "values": {"conductivity_W_per_m_K": 6.1, "conductivity_by_axis_W_per_m_K": {"a": 4.3, "b": 7.8, "c": 5.6}, "principal_conductivities_W_per_m_K": [4.0, 6.4, 7.8], "isotopically_pure_conductivity_W_per_m_K": 6.1, "conductivity_in_100_nm_grains_W_per_m_K": 4.2, "conductivity_by_axis_within_one_100_nm_grain_W_per_m_K": {"a": 2.8, "b": 5.8, "c": 3.6}, "frequency_below_which_heat_is_carried_in_100_nm_grains_cm-1": {"50%": 104, "90%": 386}, "percent_of_heat_by_the_lowest_three_branches_in_100_nm_grains": 70, "lattice_thermal_diffusivity_mm2_per_s": 2.0, "isochoric_heat_capacity_MJ_per_m3_K": 2.96, "heat_carriers": {"median_free_path_nm": 31, "median_speed_km_per_s": 4.2, "median_lifetime_ps": 6.2, "percent_of_heat_capacity_that_carries_half_the_heat": 0.48}, "frequency_below_which_heat_is_carried_cm-1": {"50%": 74, "90%": 323}, "percent_of_heat_by_frequency_cm-1": {"0 to 50": 32, "50 to 100": 31, "100 to 150": 15, "150 to 200": 4, "200 to 250": 4, "250 to 300": 3, "300 to 350": 3, "350 to 400": 2, "400 to 450": 2, "over 450": 4}, "percent_of_heat_by_branch": {"1": 28, "2": 32, "3": 20, "4": 2, "5": 2, "6": 2, "7 to 21": 13}, "modes_that_carry_the_most_heat": [{"branch": 2, "at": "q = (1/5, 0, 0)", "equivalent_wavevectors": 2, "frequency_cm-1": 27, "speed_km_per_s": 4.6, "lifetime_ps": 120, "percent_of_heat": 4.8}, {"branch": 1, "at": "q = (0, 0, 1/11)", "equivalent_wavevectors": 2, "frequency_cm-1": 27, "speed_km_per_s": 4.7, "lifetime_ps": 110, "percent_of_heat": 4.1}, {"branch": 2, "at": "q = (0, 1/15, 0)", "equivalent_wavevectors": 2, "frequency_cm-1": 34, "speed_km_per_s": 5.0, "lifetime_ps": 67, "percent_of_heat": 3.5}, {"branch": 1, "at": "q = (0, 1/15, 0)", "equivalent_wavevectors": 2, "frequency_cm-1": 19, "speed_km_per_s": 3.0, "lifetime_ps": 130, "percent_of_heat": 2.5}, {"branch": 1, "at": "q = (0, 1/15, 1/11)", "equivalent_wavevectors": 4, "frequency_cm-1": 36, "speed_km_per_s": 4.5, "lifetime_ps": 35, "percent_of_heat": 2.3}, {"branch": 1, "at": "q = (1/5, 0, 0)", "equivalent_wavevectors": 2, "frequency_cm-1": 26, "speed_km_per_s": 4.3, "lifetime_ps": 58, "percent_of_heat": 2.0}, {"branch": 1, "at": "q = (1/5, 0, −1/11)", "equivalent_wavevectors": 2, "frequency_cm-1": 20, "speed_km_per_s": 2.6, "lifetime_ps": 150, "percent_of_heat": 1.9}, {"branch": 3, "at": "q = (0, 0, 1/11)", "equivalent_wavevectors": 2, "frequency_cm-1": 51, "speed_km_per_s": 8.2, "lifetime_ps": 16, "percent_of_heat": 1.8}], "heat_capacity_weighted_anharmonic_linewidth_percent_of_frequency": 5.0, "cubic_forces_at_classical_thermal_displacements_percent_of_harmonic": 21, "four_phonon_percent_of_heat_carrying_phonons_scattering": 18, "tunnelling_percent_of_conductivity": 10}, "ground_state": {"method": "r²SCAN", "program": "dft", "energy_above_hull_meV_per_atom": 97, "magnetic_order": "none"}, "notes_on_the_results": {"notes": ["The direction of the lowest principal value lies 19° from a.", "The conductivity would be 22% higher without four-phonon scattering, and 1% lower in the relaxation-time approximation.", "Our own correction for the longest sound waves, which phono3py's mesh samples poorly, gives 14% of the conductivity.", "Tunnelling isn't calculated again for the mean values without four-phonon scattering, with one isotope of each element and in grains, but is held at 0.62 W/(m K).", "By the fitted force constants, the lowest optical mode at Γ is 159 cm⁻¹, moving the atoms mostly along b, with 53% of its kinetic energy on Zr, 26% on Mg and 21% on O (17% on O1); and the lowest mode of the waves that double the cell, at q = (1, 0, 1/2), is 67 cm⁻¹, with 55% of its kinetic energy on Zr, 24% on O (16% on O1) and 22% on Mg.", "At 600 K its phonons are strongly damped. Heat then also shifts their frequencies, which is left out, and can change the value by a third or more.", "A separate calculation of its harmonic spectrum, by frozen waves, found no imaginary mode at its own wavevectors."]}, "run_times": {"this_property": ["Drawing of randomly displaced supercells: 2 s on 4 vCPUs (AMD EPYC).", "r²SCAN single point, 210 runs: from 5 s (21 atoms, 2×2×2 k-mesh) to 30 s (35 atoms, 12 k-points) on 4 vCPUs (AMD EPYC), summing to 44 min.", "r²SCAN DFPT permittivity and Born charges with their ground state (7 atoms, 120 k-points, further k-points of its own for the field's response): 9 s on 16 vCPUs (AMD EPYC).", "phono3py and FourPhonon, phonon Boltzmann transport with three-phonon scattering and randomly sampled four-phonon processes, after a fit of force constants to given forces (7 atoms, 1,650 three-phonon q-points): 7.0 min on 16 vCPUs (AMD EPYC).", "Together these used 4.9 vCPU-hours."]}}